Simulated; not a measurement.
{"property": "charge levels of a point defect", "host": "α-quartz SiO₂", "formula": "SiO2", "space_group": "P3_221", "defect": "an interstitial Li", "symbol": "Li_i", "method": "The defects' values and the gaps are calculated by DFT, and not measured. The main ones are the hybrid HSE06's, with PBE0's and r²SCAN's beside them where those were obtained. The program is the DFT code, a plane-wave PAW code, at 420 eV, with one mean-value k-point in each supercell. In every functional the cell is held at r²SCAN's lattice, and the host's sites and the distances between them are r²SCAN's. At each charge r²SCAN relaxed many starts in the small cell (sites, bonds made or broken, spins and random moves), and the best of those in the main cell. HSE06 then relaxed the best few at the charges that might be stable, with further starts where a carrier might settle on one atom. PBE0, whose gap is wider, relaxed HSE06's lowest states again. Charged cells have Kumagai and Oba's correction (Phys. Rev. B 89, 195205), by our own code, with the static permittivity. Band edges are the perfect crystal's in the same functional, a hybrid's from a coarse mesh plus r²SCAN's change to a fine one, and they aren't shifted to the measured gap. As a check of the size, r²SCAN's lowest structures were relaxed again in the large cell. There is no spin–orbit coupling, dispersion term or vibrational energy. Each run's spin is collinear and fixed. Open shells with no net spin were tried only on dangling bonds in a covalent crystal, or where some moments had turned over by themselves. Holes on separate anions were mostly tried only with parallel spins, so their net spin is undecided.", "known_error": "Against 60 measured levels of pairs, most of them in Si and none a deep one in an oxide, this method's HSE06 missed by 0.09 eV on average and by at most 0.42, so close levels or spins may be in the wrong order, and 14 of the 60 came out metastable or at or beyond a band's edge. Against 18 measured binding energies HSE06 missed by 0.21 eV on average and by at most 0.74, nearly always binding too strongly. Other functionals' values weren't checked against measurements. Levels in wide-gap oxides and nitrides are probably less sure, since they move with the share of exact exchange. The large cell moved about 95% of r²SCAN's levels and bindings by 0.09 eV or less, though it tends to move a layered host's further. Searching 61 defects again, with three times the random moves, found a lower state in HSE06 for 5 of them, by 0.2 to 0.5 eV, and at 7 of 183 stable charges.", "definitions": "Each charge has the lowest sites, shape and spin that were found for it, so a level may join states on unlike sites. Levels are thermodynamic. Stable charges, structures and unlabelled values are HSE06's. A level at or just beyond an edge is of a localised state, and may lie inside the real gap, above all where HSE06's is too narrow. Another functional's values are for the same charges, from its own valence band, and may lie outside its own gap. They're left out where no such state was obtained in it, or its lowest isn't counted. A state isn't counted if a carrier has over 30% of its weight spread on the far half of the atoms, so shallow, hydrogen-like levels are missing, and such a donor or acceptor shows as charged across the gap. Nor is one in which the host breaks down at an extreme charge, by joining its anions with more holes than the parts bring or by further atoms leaving their sites, though most that have a milder charge's shape do count, as do most pairs with v_O at +2. Such states weren't searched in full. A state's energy is its cell's less the perfect cell's, with its electrons exchanged at the valence band's top and no reservoir for its atoms. Its nearest atoms are in Å from its middle. An atom's moment is the spin in its share of the cell, which can be a neighbour's dangling bond's. A small v is a vacancy.", "notes_with_values_in_HSE06_unless_they_name_another_method": ["Some of these results are doubtful; see the notes after them."], "band_gap_eV": {"HSE06": 7.78, "PBE0": 8.55, "r2SCAN": 6.6}, "stable_charges_in_HSE06": [1, -1], "charge_transition_levels": [{"transition": "(+1/-1)", "above_valence_band_eV": {"HSE06": 6.76, "PBE0": 7.16, "r2SCAN": 5.89, "r2SCAN_in_the_large_cell": 5.89}, "below_conduction_band_in_HSE06_eV": 1.02}], "levels_of_metastable_charges_between": [{"transition": "(+1/0)", "above_valence_band_eV": {"HSE06": 7.43, "r2SCAN": 6.48}, "below_conduction_band_in_HSE06_eV": 0.35}, {"transition": "(0/-1)", "above_valence_band_eV": {"HSE06": 6.1, "r2SCAN": 5.29}, "below_conduction_band_in_HSE06_eV": 1.69}], "states": [{"method": "HSE06", "charge": 1, "stable_for_fermi_levels_eV": [0.0, 6.76], "net_spin_μB": 0, "structure": "One Li lies between the sites, with 4 O at 1.94 to 1.97 Å and 2 Si at 2.55 to 2.59 Å.", "energy_eV": {"HSE06": -210.364}, "of_which_Kumagai_Oba_correction_eV": 0.409, "nearest_atoms": ["Li 0.00 0.00 0.00", "O 1.49 1.07 0.65", "O 1.49 -1.06 -0.65", "O -1.52 0.66 -1.05", "O -1.52 -0.67 1.06"]}, {"method": "HSE06", "charge": 0, "stable_for_fermi_levels_eV": null, "net_spin_μB": 1, "structure": "One Li lies between the sites, with 4 O at 1.82 to 2.03 Å and 1 Si at 2.59 Å. Its largest moments, in μB, are 0.51 on Si and 0.13 on O.", "energy_eV": {"HSE06": -202.933}, "of_which_Kumagai_Oba_correction_eV": 0}, {"method": "HSE06", "charge": -1, "stable_for_fermi_levels_eV": [6.76, 7.78], "net_spin_μB": 0, "structure": "One Si lies between the sites, with 3 O at 1.71 to 1.76 Å. One Li lies between the sites, with 4 O at 1.71 to 2.17 Å. A 4-fold site of Si is empty, 1.53 Å from the Si and 1.56 Å from the Li. Those two atoms are 2.67 Å apart.", "energy_eV": {"HSE06": -196.836}, "of_which_Kumagai_Oba_correction_eV": 0.312, "nearest_atoms": ["Si -1.18 0.64 0.16", "Li 1.11 -0.71 0.35", "O 0.41 1.13 0.56", "O -1.09 0.66 -1.54", "O -0.77 -1.06 0.37", "O 1.95 -0.65 -1.14", "O 2.63 -0.79 1.90"], "next_state_found": {"method": "HSE06", "higher_by_eV": {"HSE06": 0.08}, "net_spin_μB": 0, "structure": "One Si lies between the sites, with 3 O at 1.66 to 1.76 Å. One Li lies between the sites, with 4 O at 1.73 to 2.18 Å. A 4-fold site of Si is empty, 1.52 Å from the Si and 1.41 Å from the Li. Those two atoms are 2.65 Å apart."}}], "search": {"charges_tried": [-3, -2, -1, 0, 1], "r2SCAN_relaxations_in_the_small_cell": 397, "r2SCAN_relaxations_in_the_main_cell": 27, "HSE06_relaxations": 11}, "host_crystal": {"lattice": "relaxed in r²SCAN", "primitive_cell_Å": ["4.9208 0.0000 0.0000", "-2.4604 4.2615 0.0000", "0.0000 0.0000 5.4165"], "atoms_Å": ["Si 2.3079 0.0000 3.6110", "Si -1.1539 1.9987 1.8055", "Si 1.3064 2.2628 0.0000", "O -1.0889 3.1153 2.9720", "O 0.3069 1.7608 1.1665", "O 0.7820 3.6469 4.7775", "O 3.2424 0.6146 2.4444", "O 1.3715 1.1462 4.2499", "O 2.7673 2.5007 0.6389"], "static_permittivity_in_r2SCAN_xx_yy_zz": [4.4, 4.4, 4.6], "supercells": {"small": {"atoms": 72, "nearest_image_Å": 10.1}, "main": {"atoms": 144, "nearest_image_Å": 13, "matrix": [[-2, 1, 0], [-2, -3, 0], [2, 1, 2]], "k_point": [0.23, -0.23, -0.25]}, "large": {"atoms": 288, "nearest_image_Å": 16.9}}}, "notes_on_the_results": {"notes_with_values_in_HSE06_unless_they_name_another_method": ["Li_i(-1) has more of the host's atoms off their sites than at +1, so its further carriers may be held by the rearranged host as much as by the defect."]}, "run_times": ["search of many r²SCAN relaxations, four at a time, in the small cell, 5 runs (73 atoms): 573 to 1,773 s each on 16 vCPUs (AMD EPYC).", "r²SCAN relaxation, in the main cell, 28 runs: 29 to 182 s each on 8 vCPUs (AMD EPYC).", "HSE06 band edges, in the primitive cell (9 atoms): 14 s on 32 vCPUs (AMD EPYC).", "r²SCAN band edges, in the primitive cell, 2 runs (9 atoms): 5 to 16 s each on 32 vCPUs (AMD EPYC).", "HSE06 relaxation, in the main cell, 12 runs: 5 to 14 s each on one H100.", "r²SCAN relaxation, in the large cell: 27 s on 32 vCPUs (AMD EPYC).", "r²SCAN relaxation, in the large cell, 2 runs: 5 to 6 s each on one H100.", "PBE0 relaxation, in the main cell, 3 runs: 5 to 6 s each on one H100.", "PBE0 band edges, in the primitive cell (9 atoms): 12 s on 32 vCPUs (AMD EPYC)."]}